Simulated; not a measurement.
{"formula": "MgCoFe4O8", "space_group": "R3m", "property": "magnetic ground state among collinear orders", "method": {"name": "r²SCAN+U (U = 2.3 eV on Co and 2.5 eV on Fe)", "program": "dft", "known_error": "On oxides and halides with a U in our tests, it told rightly whether a magnet has a net moment or is an antiferromagnet in 158 of 184, missed measured ordered moments by 0.3 μB on average, and gave an order to 10 of 11 that really have none. Its competing phases and elements may have used one too. Put on one zero, their energies agreed within 0.13 meV per atom in nine of ten, but about one magnetic run in fifty ended in another state."}, "notes": ["The moments are spins alone, and a site's is that within a sphere whose radius is about 0.4 of its atom's shortest bond.", "A label such as Fe1 counts that element's sites, in the structure's order.", "In our tests on oxides, the gap in r²SCAN with a U missed measured ones by 0.5 eV on average, and was about as often too wide as too narrow."], "caution": "Some of these results are doubtful; see the notes after them.", "values": {"magnetic_order": "ferrimagnetic", "kind_of_order_is_decided_in_this_method": true, "net_moment_μB_per_formula_unit": 7.0, "magnetisation_T": 0.55, "site_moments_μB": {"Co": -2.42, "Fe1": -3.78, "Fe2": 3.95, "O1": 0.29, "O2": 0.11, "O3": 0.2}, "list_of_orders": [{"order": "the ground state's order (spins opposed in none of the Fe2–Fe2 pairs at 2.94 Å, all of the Co–Fe2 pairs at 3.47 Å, all of the Fe1–Fe2 pairs at 3.49 Å and all of the Co–Fe2 pairs at 3.55 Å)", "energy_meV_per_magnetic_atom": -151}, {"order": "spins opposed in none of the Fe2–Fe2 pairs at 2.94 Å, all of the Co–Fe2 pairs at 3.47 Å, all of the Fe1–Fe2 pairs at 3.49 Å and none of the Co–Fe2 pairs at 3.55 Å", "energy_meV_per_magnetic_atom": -116}, {"order": "spins opposed in none of the Fe2–Fe2 pairs at 2.94 Å, none of the Co–Fe2 pairs at 3.47 Å, all of the Fe1–Fe2 pairs at 3.49 Å and none of the Co–Fe2 pairs at 3.55 Å", "energy_meV_per_magnetic_atom": -101}, {"order": "Co opposed to Fe (spins opposed in none of the Fe2–Fe2 pairs at 2.94 Å, all of the Co–Fe2 pairs at 3.47 Å, none of the Fe1–Fe2 pairs at 3.49 Å and all of the Co–Fe2 pairs at 3.55 Å)", "energy_meV_per_magnetic_atom": -54}, {"order": "parallel spins", "energy_meV_per_magnetic_atom": 0}]}, "structure": {"cell": {"a": 5.946, "c": 14.593}, "sites": [["Mg", "3a", 0, 0, 0], ["Co", "3a", 0, 0, 0.3772], ["Fe", "3a", 0, 0, 0.6217], ["Fe", "9b", 0.1691, 0.8309, 0.8318], ["O", "3a", 0, 0, 0.2417], ["O", "3a", 0, 0, 0.7538], ["O", "9b", 0.1545, 0.8455, 0.0888], ["O", "9b", 0.1745, 0.8255, 0.5783]], "relaxed_in": "r²SCAN+U (U = 2.3 eV on Co and 2.5 eV on Fe)", "starting_structure": "a calculated one from the Materials Project"}, "ground_state": {"method": "r²SCAN+U", "program": "dft", "energy_above_hull_meV_per_atom": 13}, "notes_on_the_results": {"notes": ["By their coarse meshes of k-points, the list's energies can be several meV off.", "Spins are parallel out to 3.02 Å, and opposed in all of the Co–Fe2 pairs at 3.46 Å and in all of the Fe1–Fe2 pairs at 3.47 Å.", "This is the lowest state found from 13 collinear starts. The list's distances and energies, per Co or Fe atom, are from rougher runs with fewer k-points, on the structure relaxed from parallel spins. With the two compared states relaxed and with the full k-points, this state lies 159 meV per Co or Fe atom below parallel spins. The list leaves out further states, from −100 up.", "The electrons with a U may settle in several states, and this is the lowest that a search found in this cell."]}}